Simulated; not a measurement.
{"formula": "La3Se2S", "space_group": "P-3m1", "property": "relaxed structure and formation energy", "method": {"name": "r²SCAN+rVV10", "program": "dft", "known_error": "On compounds with a large volume per atom in our tests, it missed measured formation enthalpies by 0.06 eV per atom and volumes by 1.7% on average. Its competing phases and elements may have used one too. Put on one zero, their energies agreed within 0.13 meV per atom in nine of ten, but about one magnetic run in fifty ended in another state."}, "notes": ["A learned potential took the relaxation's first steps, and DFT finished it. No distortion of lower symmetry was looked for, except any that an order of spins or orbitals brings, so the crystal may be unstable against one.", "The hull is built from a list of measured and predicted phases of these elements, in the same method. Most of those were relaxed by a learned potential and then loosely by DFT, which in a few left the potential's cell as it was.", "The states at the Fermi level are averaged over about 0.1 eV.", "A label such as La1 counts that element's sites, in the structure's order.", "The formation energy is relative to double hcp La, trigonal Se and orthorhombic S₈.", "Our list of phases has no other structure of this formula, so none was compared."], "values": {"formation_energy_eV_per_atom": -2.336, "energy_above_hull_meV_per_atom": 3, "cohesive_energy_eV_per_atom": 5.86, "band_gap_eV": 0.0, "states_at_fermi_level_per_eV_per_atom": 0.6, "unenhanced_sommerfeld_coefficient_mJ_per_K2_per_mol_of_atoms": 1.42, "density_g_per_cm3": 6.19, "volume_Å3_per_atom": 27.11, "magnetic_order": "none", "dimensions_of_bonding": 3, "is_polar": false, "nearest_neighbours_Å": {"La–S": 2.94, "La–Se": 3.03}, "neighbours": {"La1": "6 Se at 3.03 Å [LaSe₆ octahedron]", "La2": "3 S at 2.94 Å and 3 Se at 3.05 Å [LaS₃Se₃ octahedron]", "Se": "6 La (3 at 3.03 and 3 at 3.05 Å)", "S": "6 La at 2.94 Å"}, "lowest_mixture_of_other_formulas": [{"formula": "La2SeS", "space_group": "R-3m", "share_of_atoms": 0.667, "formation_energy_eV_per_atom": -2.372, "structure_is_from": "Alexandria"}, {"formula": "LaSe", "space_group": "Fm-3m", "share_of_atoms": 0.333, "formation_energy_eV_per_atom": -2.274, "structure_is_from": "the Materials Project"}], "energy_above_that_mixture_meV_per_atom": 3}, "structure": {"cell": {"a": 4.251, "c": 10.393}, "sites": [["La", "1a", 0, 0, 0], ["La", "2d", "1/3", "2/3", 0.3446], ["Se", "2d", "1/3", "2/3", 0.829], ["S", "1b", 0, 0, 0.5]], "relaxed_in": "r²SCAN+rVV10", "before_relaxation": {"source": "a calculated one from the Open Quantum Materials Database", "space_group": "P-3m1", "cell": {"a": 4.256, "c": 10.467}, "sites": [["La", "1a", 0, 0, 0], ["La", "2d", "1/3", "2/3", 0.3446], ["Se", "2d", "1/3", "2/3", 0.8287], ["S", "1b", 0, 0, 0.5]]}}, "notes_on_the_results": {"notes": ["Through its 6 Se, La1 shares edges with 12 La, and corners with 6 La (La–Se–La 180°). Through its 3 Se and 3 S, La2 shares edges with 12 La, and corners with 6 La (La–S/Se–La 180°).", "The relaxed crystal is itself among the listed phases, one from OQMD.", "No lower state came from starting with parallel or opposed spins."]}, "run_times": {"relaxation_and_ground_state": ["The learned potential PET-MAD, first guess at the structure, which DFT may not use (6 atoms): 12 s on 4 vCPUs (AMD EPYC).", "r²SCAN+rVV10 single point, 9 runs (6 atoms): from 6 s (243 k-points, light settings) to 18 s (243 k-points, spin-polarised, light settings) on 4 vCPUs (AMD EPYC), summing to 1.8 min.", "r²SCAN+rVV10 single point, 3 runs (12 atoms, 144 k-points, spin-polarised, light settings): 6 to 11 s each on 16 vCPUs (AMD EPYC), summing to 27 s.", "r²SCAN+rVV10 relaxation, 2 runs (6 atoms, 4 steps): 9 s (243 k-points) and 12 s (576 k-points) on 16 vCPUs (AMD EPYC).", "r²SCAN+rVV10 single point with band energies (6 atoms, 243 k-points, bands at 192 k-points): 12 s on 16 vCPUs (AMD EPYC).", "Together these used 24 vCPU-minutes."]}}